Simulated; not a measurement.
{"property": "capture of carriers at a defect's level", "host": "α-Al₂O₃", "formula": "Al2O3", "space_group": "R-3c", "defect": "C on a site of Al next to Ca on a site of Al", "symbol": "C_Al–Ca_Al", "level": "(+3/+2)", "series": ["Capture at the levels of C_Al–Ca_Al in α-Al₂O₃", "Capture at the (+3/+2) level of C_Al in α-Al₂O₃, alone and with a neighbouring defect", "Capture at the (+3/+2) level of Ca_Al in α-Al₂O₃, alone and with a neighbouring defect"], "method": "Every value is calculated by DFT, and not measured, in our plane-wave PAW DFT code. Each is under its method's name: the screened hybrid HSE06; DD-r²SCAN, which is r²SCAN with a share of 1/ε∞ = 0.322 of unscreened exact exchange; the middle-range hybrid HISS; or plain r²SCAN, whose gap is too narrow. The cell has 190 sites, on r²SCAN's lattice, with one mean-value k-point and smooth cutoffs centred on 510 eV (HSE06 and HISS) and 540 eV (DD-r²SCAN and r²SCAN). Each charge's start came from a search of many sites, shapes and spins in r²SCAN and HSE06, on an earlier build. HSE06 relaxed those starts. To find two states that a downhill path joins, one charge's structure is then given the other charge and relaxed. Each method relaxed both states at those spins, and followed each along the line through the minima, with closed shells kept unpolarised. Lower electronic states were searched for at both minima's structures, and not at the other points. The points take a looser SCF tolerance than the default, which moved a test's energy by under 0.2 meV. Where the carrier leaves its orbital on the defect, the difference of the two curves is extended as a straight line. Levels have Kumagai and Oba's correction (Phys. Rev. B 89, 195205), and count from that method's own band edges. The ions beyond the cell are added, as a second vibration that a point charge displaces, to the relaxation energies, Huang–Rhys factors, light, barriers and cross-sections. Cross-sections follow Alkauskas, Yan and Van de Walle (Phys. Rev. B 90, 075202), on each method's anharmonic curves. All take HSE06's electron–phonon coupling with the bands within 26 meV of the edge, uncorrected for the cell's charge, and a point charge's Sommerfeld factor at HSE06's harmonic mean mass. That analysis is by our own code. There is no spin–orbit coupling, dispersion term, vibrational entropy or narrowing of the gap by vibrations.", "lab_check": {"result": "This kind missed most of the marks that were set before it was compared with measurements. Only its levels passed. The figures are HSE06's, mostly for Si, Ge and GaN, and no gate oxide or silicon nitride was checked.", "levels": "Passed in HSE06 and DD-r²SCAN, and missed in the other two. 55 of 57 were found, and missed by 0.13 eV on average (10% of the gap), and by up to 0.67. DD-r²SCAN's missed by 0.13, HISS's by 0.18 and r²SCAN's by 0.28. Differences within a host missed by 0.14 eV, which is 90% of their mean size, though those over 0.2 eV had the right sign in 93% of pairs. The only three in oxides (Ga₂O₃ and ZnO) were all about 0.4 eV too shallow (34 to 71% of their depth). HSE06's gaps of GaN and AlN are 8% too narrow, and the other hybrids' 5 to 16% too wide. Oxides' gaps may be further off.", "relaxation_energies": "Missed. 20 were too large by 0.17 eV on average (53% of the measured mean), as an offset and not a factor, and the other hybrids' were larger still. In GaN about 0.07 eV of that comes from how the measured ones are defined. Changes within a host were good to 28%, and those over 0.1 eV had the right sign in 96% of pairs. Ten phonon energies were 37% too low, largely as they leave out the ions beyond the cell.", "light": "Missed. All 16 energies were too low, by 0.45 eV on average (17%; DD-r²SCAN's missed by 12% and HISS's by 11%) and by up to 1.3 in ZnO, though changes over 0.2 eV within a host all had the right sign. Ten widths in GaN were within 11% on average, but their order was unreliable.", "cross_sections": "Missed badly. 30 of 44 got a value. The 16 that release under three times their relaxation energy were off by a median factor of 10, and by up to 10⁵. The other 14 were off by a median factor of about 6,000, and by up to 10¹⁰ or more, nearly all too low, as were all 7 at attractive centres.", "barriers": "Missed. The cross-sections' own had a value for only 11, which missed by 0.02 eV on average, or as much as their size. Of the 16 classical barriers on the curves, 8 were under 0.1 eV, and the rest were 0.12 to 2.3 eV. So a high barrier or a small cross-section here doesn't show that the real capture is slow."}, "known_error": "A random sample, of 69 levels of 25 defects, was repeated in HSE06 in a cell about twice as large, at one k-point. In gaps over 2 eV the levels moved by 0.3% of the gap on average, the relaxation energies by 1.5% of their mean and the barriers by 5% of theirs. In narrower gaps those were 1.3%, 7% and 27%, the last mostly in a few cases. Cross-sections typically moved under twofold, but at worst by over 10⁵ (in Ge). By the later, fuller set of those repeats, about one in nine distances between the minima, and one in seven Huang–Rhys factors, moved by 10% or more. Searching 26 crossings in all coordinates changed their barriers by about 20% of their mean, and lowered 5 by over 0.1 eV. In a small cell, VASP's HSE06 repeated 172 sums of the two relaxation energies to 0.3% of their mean in the wider gaps, and to 0.5% in the narrower. In one more it ended in another electronic state, and was 55% higher. A barrier that rests on an extended curve is rough. Searching 61 defects again, with three times the random moves, found a lower state at 7 of their 183 stable charges (4%).", "definitions": "Q is the mass-weighted distance along the straight line from the higher charge's minimum (x = 0) to the lower's (x = 1). A charge's relaxation energy is its energy at the other's structure above its own minimum. Its phonon energy is from the cell's curvature along Q about that minimum, and its Huang–Rhys factor counts the phonons in its relaxation. A barrier on the curves is the least classical energy at which the two states meet, with the carrier at its band's edge. Tunnelling or a crossing off the line can make a real activation energy far lower, and a repulsive centre's field adds to it. Marcus's is (released − λ)²/4λ, for the mean relaxation energy λ, where the two are within twofold. A capture is inverted if it releases more than the final charge's relaxation energy. Light's energies are vertical ones, between the level and that band's edge. They're given where they lie in the gap and both charges keep the carrier on the defect, and don't show that it glows. A width is at half height, for a Gaussian. It takes one vibration along the line for all those in the cell, and so is narrower than they would give wherever soft and stiff ones both take part. A cross-section is for direct capture by many phonons alone, into one final structure, and is the coefficient over √(3kT/m), with the density-of-states mass. It leaves out capture through excited or hydrogen-like states, other vibrations, Auger capture and light, so a real one can be far larger. The carrier is taken to be in its band, though many oxides trap holes by themselves. A host's atom between the sites, with an empty site beside it, has sometimes just swung aside by about 1 Å, with its bonds whole. A small v is a vacancy.", "notes_with_values_in_HSE06_unless_they_name_another_method": ["Some of these results are doubtful; see the notes after them."], "band_gap_eV": {"HSE06": 8.11, "DD-r²SCAN": 10.15, "HISS": 9.45, "r²SCAN": 7.15}, "level_above_valence_band_eV": {"HSE06": 0.14, "DD-r²SCAN": 1.09, "HISS": 0.55, "r²SCAN": -0.43}, "distance_between_the_minima_u½Å": {"HSE06": 1.75, "DD-r²SCAN": 2.11, "HISS": 1.87, "r²SCAN": 1.39}, "longest_move_of_an_atom_Å": {"HSE06": 0.17, "DD-r²SCAN": 0.2, "HISS": 0.18, "r²SCAN": 0.12}, "part_of_each_relaxation_energy_from_ions_beyond_the_cell_eV": 0.39, "states": [{"charge": 3, "net_spin_μB": 3, "structure_in_HSE06": "One C lies 0.72 Å from a 6-fold site of Al, with 3 O at 1.26 to 1.31 Å. One Ca lies 0.32 Å from a 6-fold site of Al, with 7 O at 2.10 to 2.86 Å. Those two atoms are 3.04 Å apart. Of the host's other atoms, these have drawn apart: O–Al from 1.97 to 2.81 Å.", "relaxation_is_a_rough_one_from_an_extended_curve_in": "HSE06 and r²SCAN", "relaxation_energy_eV": {"HSE06": 1.17, "DD-r²SCAN": 1.47, "HISS": 1.44, "r²SCAN": 0.61}, "phonon_energy_meV": {"HSE06": 52, "DD-r²SCAN": 49, "HISS": 54, "r²SCAN": 38}, "Huang_Rhys_factor": {"HSE06": 19.0, "DD-r²SCAN": 25.0, "HISS": 23.0, "r²SCAN": 9.3}}, {"charge": 2, "net_spin_μB": 2, "structure_in_HSE06": "One C lies 0.71 Å from a 6-fold site of Al, with 3 O at 1.26 to 1.31 Å. One Ca lies 0.31 Å from a 6-fold site of Al, with 7 O at 2.06 to 2.88 Å and 1 C at 2.99 Å. Those two atoms are 2.99 Å apart. Of the host's other atoms, these have drawn apart: O–Al from 1.97 to 2.85 Å.", "relaxation_energy_eV": {"HSE06": 1.59, "DD-r²SCAN": 1.91, "HISS": 1.94, "r²SCAN": 0.89}, "phonon_energy_meV": {"HSE06": 61, "DD-r²SCAN": 57, "HISS": 62, "r²SCAN": 59}, "Huang_Rhys_factor": {"HSE06": 23.0, "DD-r²SCAN": 30.0, "HISS": 29.0, "r²SCAN": 12.0}}], "electron_capture": {"reaction": "C_Al–Ca_Al(+3) + e⁻ → C_Al–Ca_Al(+2)", "centre": "attractive", "energy_released_eV": {"HSE06": 7.97, "DD-r²SCAN": 9.06, "HISS": 8.9, "r²SCAN": 7.58}, "barrier_rests_on_an_extended_curve_in": "HSE06, DD-r²SCAN, HISS and r²SCAN", "barrier_on_the_curves_eV": {"HSE06": "over 2.5", "DD-r²SCAN": "over 2.5", "HISS": "over 2.5", "r²SCAN": "over 2.5"}, "Marcus's_barrier_eV": {"HSE06": "over 2.5", "DD-r²SCAN": "over 2.5", "HISS": "over 2.5", "r²SCAN": "over 2.5"}, "emitted_light_eV": {"HSE06": 6.38, "DD-r²SCAN": 7.14, "HISS": 6.95, "r²SCAN": 6.69}, "its_width_at_0_K_eV": {"DD-r²SCAN": 0.82, "HISS": 0.9, "r²SCAN": 0.56}, "no_cross_section": "No usable electron–phonon coupling was obtained."}, "hole_capture": {"reaction": "C_Al–Ca_Al(+2) + h⁺ → C_Al–Ca_Al(+3)", "centre": "repulsive", "energy_released_eV": {"HSE06": 0.14, "DD-r²SCAN": 1.09, "HISS": 0.55, "r²SCAN": -0.43}, "barrier_on_the_curves_eV": {"DD-r²SCAN": 0.04}, "Marcus's_barrier_eV": {"HSE06": 0.28, "DD-r²SCAN": 0.05, "HISS": 0.19, "r²SCAN": 0.46}, "absorbed_light_that_frees_the_carrier_eV": {"HSE06": 1.74, "DD-r²SCAN": 3.01, "HISS": 2.49, "r²SCAN": 0.46}, "no_cross_section": "No usable electron–phonon coupling was obtained."}, "agreement_between_methods": {"the_level_lies": {"in the gap's lower half": "HSE06, DD-r²SCAN and HISS", "outside the gap": "r²SCAN"}, "the_lower_barrier_on_the_curves_is": {"the hole's": "HSE06, DD-r²SCAN, HISS and r²SCAN"}, "the_electron's_capture_is": {"inverted": "HSE06, DD-r²SCAN, HISS and r²SCAN"}, "the_hole's_capture_is": {"not inverted": "HSE06, DD-r²SCAN, HISS and r²SCAN"}, "range_of_λ_among_the_hybrids_as_percent_of_its_mean": 20}, "atoms_in_HSE06": {"orbital_that_takes_the_carrier": "By Löwdin's projections at x = 0.5 and one k-point, which can make like atoms differ, it has 40% on O5 (mostly p) and 35% on O14 (mostly p), and 7% on the half of the atoms that is furthest from the defect.", "bonds_and_near_distances_that_change_most_Å_from_+3_to_+2": ["O5–O14 2.12 → 2.36", "Al1–O14 2.136 → 1.983", "O14–Al3 1.953 → 1.800", "Al1–O13 1.809 → 1.897", "O12–Ca1 2.935 → 3.019", "O5–Ca1 2.144 → 2.063", "Al2–O15 1.894 → 1.972"], "columns": "atom | place at x = 0, in Å from the defect's middle | move to x = 1, in Å | moments at x = 0 and 1, in μB | Bader charges likewise", "nearest_atoms": ["C1 | -1.33 -0.66 -0.35 | -0.02 -0.01 -0.02 | 0.01 0.01 | 2.42 2.42", "Ca1 | 1.33 0.66 0.35 | -0.07 -0.03 0.02 | 0.03 0.00 | 1.57 1.55", "O1 | -0.10 -0.71 -0.64 | -0.03 -0.02 -0.05 | 0.07 0.07 | -1.34 -1.33", "O2 | -1.89 0.48 -0.20 | -0.01 -0.01 0.00 | 0.01 0.01 | -1.40 -1.40", "O3 | -1.96 -1.79 -0.17 | -0.01 -0.01 0.00 | 0.00 0.00 | -1.44 -1.45", "O4 | 0.15 2.28 -0.28 | -0.01 0.01 0.01 | 0.01 0.01 | -1.67 -1.67", "O5 | 3.36 0.98 -0.26 | -0.16 -0.06 0.01 | 0.41 0.00 | -1.34 -1.67", "O6 | 1.98 -0.60 2.07 | -0.01 -0.01 0.01 | 0.00 0.00 | -1.68 -1.69", "O7 | -0.28 0.77 2.00 | -0.03 0.01 0.03 | 0.01 0.00 | -1.68 -1.69", "O8 | 2.03 2.06 2.03 | -0.01 0.00 0.00 | 0.00 0.00 | -1.69 -1.69", "O9 | -2.60 -0.66 -2.50 | 0.01 0.00 0.00 | 0.02 0.02 | -1.67 -1.67", "O10 | -0.39 0.85 -2.56 | 0.01 0.00 0.00 | 0.73 0.73 | -1.05 -1.05", "O11 | -0.25 -2.00 -2.64 | 0.00 -0.01 -0.01 | 0.66 0.65 | -1.12 -1.12", "O12 | 2.10 -0.53 -2.22 | 0.00 -0.04 -0.05 | 0.01 0.00 | -1.70 -1.71", "O13 | 1.97 2.25 -2.34 | 0.03 0.01 0.00 | 0.00 0.00 | -1.72 -1.72", "Al1 | 3.63 2.20 -1.63 | 0.07 -0.04 0.12 | 0.01 0.00 | 2.59 2.59", "O14 | 5.13 2.13 -0.11 | 0.04 0.08 -0.07 | 0.44 0.00 | -1.32 -1.72", "O15 | 6.72 -0.51 1.96 | 0.00 0.02 -0.01 | 0.00 0.00 | -1.73 -1.72", "Al2 | 6.04 0.71 0.68 | -0.03 0.08 -0.06 | 0.01 0.00 | 2.59 2.59", "O16 | 0.35 -3.33 -4.48 | 0.00 0.00 0.00 | 0.20 0.21 | -1.56 -1.55", "Al3 | 6.06 3.55 -1.08 | 0.00 -0.02 0.06 | 0.02 0.00 | 2.59 2.59"]}, "curves_in_HSE06": {"columns": "x | Q in u½Å | the cell's energy in eV above its own minimum, of C_Al–Ca_Al(+3) | of C_Al–Ca_Al(+2). Brackets mark a point that the curve leaves out, as one charge's electrons are changing their state there or before it, and a dash one that wasn't obtained.", "points": ["-1.54 | -2.69 | 2.610 | –", "-1.14 | -2.00 | 1.408 | –", "-0.76 | -1.33 | 0.609 | –", "-0.39 | -0.68 | 0.154 | (1.434)", "0.00 | 0.00 | 0.000 | (1.199)", "0.25 | 0.44 | 0.059 | 0.748", "0.50 | 0.87 | 0.225 | 0.335", "0.75 | 1.31 | 0.455 | 0.084", "1.00 | 1.75 | (0.660) | 0.000", "1.32 | 2.31 | (0.878) | 0.144", "1.65 | 2.89 | – | 0.607", "1.99 | 3.47 | – | 1.409", "2.33 | 4.07 | – | 2.611"]}, "host_crystal": {"primitive_cell_Å": ["-4.7596 0.0000 0.0000", "2.3798 -4.1219 0.0000", "-2.3798 1.3740 4.3321"], "supercell_matrix": [[-2, -3, -1], [0, 2, -1], [3, 0, -1]], "nearest_image_Å": 12.7, "means_over_directions_in_r²SCAN": {"optical_permittivity": 3.1, "static_permittivity": 10.1, "mean_longitudinal_optical_phonon_meV": 108}, "masses_of_one_band_and_valley_in_HSE06": {"electron": {"density_of_states": 0.38, "harmonic_mean": 0.38}, "hole": {"density_of_states": 2.1, "harmonic_mean": 0.9}}}, "notes_on_the_results": {"notes_with_values_in_HSE06_unless_they_name_another_method": ["The search for starts, in HSE06 or r²SCAN, met a state well under its own lowest C_Al–Ca_Al(+3), at this charge or another, in which the host had rearranged further or another defect had formed. That state wasn't taken as a start.", "In the search for starts C_Al–Ca_Al(+3) had another spin within 0.1 eV, so its spin is undecided.", "The search for starts, in HSE06 or r²SCAN, met a state well under its own lowest C_Al–Ca_Al(+2), at this charge or another, in which the host had rearranged further or another defect had formed. That state wasn't taken as a start.", "In HSE06 and HISS the carrier changes its orbital on the defect between the minima. The curves keep to one orbital, so barriers beyond that change are less sure.", "In r²SCAN the level lies outside the gap, so one of the two charges would give up its carrier to a band."]}, "run_times": ["HSE06 relaxation and search for lower electronic states in our DFT code, 3 runs (190 atoms): 23 to 37 s each on one H100.", "HSE06 in our DFT code: both charges' relaxations, the points of both curves, and the searches for lower electronic states (190 atoms): 230 s on one H100.", "HSE06 relaxation of the perfect supercell, and band edges in the primitive cell, in our DFT code (190 atoms): 22 s on one H200.", "HSE06 electron–phonon couplings with the band edges in our DFT code (190 atoms): 87 s on one H100.", "DD-r²SCAN in our DFT code: both charges' relaxations, the points of both curves, and the searches for lower electronic states (190 atoms): 278 s on one H100.", "DD-r²SCAN relaxation of the perfect supercell, and band edges in the primitive cell, in our DFT code (190 atoms): 14 s on one H200.", "HISS in our DFT code: both charges' relaxations, the points of both curves, and the searches for lower electronic states (190 atoms): 295 s on one H100.", "HISS relaxation of the perfect supercell, and band edges in the primitive cell, in our DFT code (190 atoms): 28 s on one H200.", "r²SCAN in our DFT code: both charges' relaxations, the points of both curves, and the searches for lower electronic states (190 atoms): 948 s on 32 vCPUs (AMD EPYC 9755).", "r²SCAN relaxation of the perfect supercell, and band edges in the primitive cell, in our DFT code (190 atoms): 12 s on 32 vCPUs (AMD EPYC)."]}